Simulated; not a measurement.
{"material": "amorphous SiO₂/largely crystalline HfO₂ with an oxide layer of 50% Be and 50% Ti", "family": "dipole layers between amorphous silica and largely crystalline hafnia", "design": {"dopant": "Ti", "codopant": "Be", "share": 50}, "added_cations_1e14_per_cm2": {"Be": 3.63, "Ti": 3.63}, "method": "Learned potentials made this structure. NEP89 quenched the two films, and PET-MAD relaxed them, and then, with every mass set to 25 u, melted the middle of the stack at 5000 K, held it at 3200 K for 4.5 ps, cooled it to 1400 K in 9 ps and then to 100 K, and relaxed it. r²SCAN at 500 eV (PAW, Γ point, dipole correction) then relaxed it for up to 12 steps, towards 0.12 eV/Å. Atoms tagged 0 stayed where the potentials put them, and those tagged 2 moved as one body. The undoped stacks' and crystalline oxides' values were calculated beforehand in the DFT code, with the same PAW files. A threshold shift is the vacuum step of a blank, which is the same stack with a layer of HfO₂, less this stack's.", "check_against_measurements": "This method missed its check: for six elements, differences between mean shifts were 0.32 V off, where 0.25 was allowed and predicting no change gives 0.44. That supports a large change's direction, and not its size. The other quantities are unchecked. No measured shift was compared for Be. Measured with Ti alone, in other stacks: about +0.25 V for 1 nm of its oxide (Maeng et al., Applied Physics Letters 96, 082905, 2010).", "limits": "There is no silicon channel, gate metal or fixed charge, and the layer was put at the interface by hand. The potentials have no explicit long-range electrostatics. PET-MAD's energies favour large dipoles more than r²SCAN's do, so it probably exaggerates differences between layers. The slab's free faces can set its gap. The melt's height is fixed by an assumed volume for each oxide, which the added thickness mostly repeats.", "note": "This is one small glass. Its step scatters from glass to glass by 0.6 to 1.2 V, depending on the layer, so only the mean of many is a prediction. A state's shares are as the DFT code divides it among the atoms, and another division would give other shares.", "zero_of_the_shifts": "The blank only adds HfO₂ to HfO₂, which should shift nothing, yet its vacuum step lies 0.26 ± 0.05 V from that of the stack with no layer, for an unknown cause. So the zero of these shifts is unsure by about that much, and those from the blank were mostly more negative than the measured ones.", "threshold_shift_of_all_cells_V": {"mean": 0.081, "standard_error": 0.068, "cells": 128, "mean_from_the_stack_with_no_layer": 0.345}, "r2SCAN": {"vacuum_step_hafnia_less_silica_eV": -1.733, "slab_gap_eV": 2.761, "highest_filled_state_shares": {"Si": 0.06, "O": 0.94, "Hf": 0.0, "Ti": 0.0, "Be": 0.0}, "lowest_empty_state_shares": {"Si": 0.0, "O": 0.21, "Hf": 0.04, "Ti": 0.75, "Be": 0.0}, "threshold_shift_V": -0.184, "largest_force_left_eV_per_angstrom": 1.054, "dopants": {"Be": {"effective_coordination_number": 2.83, "oxygen_bond_angstrom": 1.575, "share_of_its_oxygens_on_Si": 0.18, "share_of_its_oxygens_on_Hf": 0.73}, "Ti": {"effective_coordination_number": 4.47, "oxygen_bond_angstrom": 1.888, "share_of_its_oxygens_on_Si": 0.17, "share_of_its_oxygens_on_Hf": 0.78}}, "Si_O_Si_bridges": 43, "oxygens_on_one_Si": 10, "O_O_bonds": 0}, "structure_from_the_learned_potentials": {"cell_angstrom": [10.5, 10.5, 28.0], "elements": "Si Si O O Si O Si O O O O O Si O O O Si O O O O Si O O Si O O O O O Si O O O O O O Si O O Si O O O Si O O O O O O Si O Si O O O Si O Si Si O Si Si Si Si Si O Si O Si O O O O Hf O Hf O O Hf O O Hf Hf Hf O Hf Hf O Hf O O O O O O O O Hf Hf O O O Hf Hf O Hf O O O O O Hf O O Hf Hf O O O Hf O O O O O Hf O O O Hf Hf O O O O Hf Hf Hf O O O O O Ti O O Be O O Ti O O Ti O O Be Be Ti O Be O O", "tags": "11101100101010010100111100111001100011101110011100100000011110100000011022212222111112112111122221212221221222112112221111211121112221221121212111111111111111111111", "positions_angstrom": [[9.278, 6.773, 11.337], [0.793, 4.352, 11.412], [9.707, 7.441, 9.911], [8.092, 8.083, 7.627], [0.206, 2.792, 8.921], [9.704, 7.861, 12.483], [3.524, 4.917, 7.652], [3.116, 3.634, 6.708], [2.027, 8.195, 12.089], [4.098, 6.416, 5.161], [4.41, 3.474, 11.344], [0.769, 2.7, 5.731], [10.107, 1.795, 12.901], [2.774, 8.664, 6.13], [2.64, 6.227, 7.293], [7.712, 1.378, 9.473], [5.498, 5.743, 5.793], [0.293, 4.071, 9.881], [1.29, 6.825, 5.205], [4.812, 10.078, 5.725], [3.948, 8.843, 10.376], [3.894, 4.926, 10.68], [10.257, 5.573, 11.866], [3.57, 0.912, 10.623], [6.309, 0.128, 5.919], [5.06, 5.32, 7.299], [5.899, 6.075, 13.786], [3.962, 6.412, 11.367], [3.282, 4.615, 9.19], [6.863, 2.955, 7.362], [2.055, 2.389, 6.688], [5.3, 2.119, 9.249], [6.726, 0.347, 14.589], [10.346, 6.828, 7.546], [1.585, 2.335, 8.246], [8.13, 5.674, 8.64], [9.507, 1.878, 14.359], [7.223, 2.696, 12.034], [5.976, 1.554, 11.829], [6.619, 6.899, 5.737], [8.916, 0.886, 10.362], [9.129, 9.877, 10.699], [5.577, 5.272, 9.957], [3.594, 10.123, 8.16], [2.75, 7.057, 5.9], [7.754, 6.316, 11.18], [7.467, 3.782, 10.862], [5.927, 8.139, 15.209], [6.418, 1.572, 5.16], [9.166, 7.465, 5.305], [8.647, 1.714, 11.871], [3.431, 10.082, 6.553], [10.021, 4.987, 5.794], [7.791, 7.989, 6.019], [2.642, 0.963, 6.189], [6.151, 4.342, 5.185], [6.517, 0.387, 7.504], [3.58, 7.931, 11.667], [1.568, 9.874, 9.907], [3.151, 10.086, 9.721], [4.72, 2.024, 10.756], [9.66, 3.036, 7.715], [7.143, 5.256, 10.067], [9.029, 7.041, 8.466], [10.364, 6.546, 5.935], [6.956, 3.012, 5.729], [6.589, 1.735, 8.389], [8.534, 3.008, 5.332], [9.867, 3.431, 6.14], [10.262, 1.552, 9.837], [4.985, 7.393, 14.051], [7.341, 9.453, 5.466], [5.992, 7.453, 22.834], [8.384, 9.202, 20.827], [3.185, 0.452, 22.782], [3.211, 5.588, 18.673], [5.663, 2.203, 21.023], [9.801, 0.449, 21.312], [5.992, 0.453, 22.835], [3.135, 9.204, 20.825], [0.482, 9.353, 11.46], [3.163, 3.756, 15.16], [9.576, 3.817, 19.18], [2.76, 2.352, 18.733], [6.756, 5.685, 15.51], [7.136, 9.202, 22.412], [9.872, 9.221, 17.298], [0.256, 0.686, 17.26], [4.55, 7.453, 21.308], [5.308, 6.088, 16.928], [3.026, 9.297, 18.784], [0.414, 0.451, 12.594], [2.2, 5.912, 16.913], [5.663, 5.702, 21.022], [3.134, 2.204, 20.825], [0.743, 0.449, 22.838], [3.134, 5.706, 20.826], [1.43, 0.64, 15.671], [8.433, 3.954, 22.786], [8.316, 5.542, 18.715], [1.888, 5.7, 22.413], [5.992, 3.954, 22.836], [0.413, 9.201, 21.025], [1.733, 4.293, 19.015], [7.137, 5.702, 22.413], [1.888, 2.2, 22.413], [1.748, 7.81, 18.532], [7.137, 2.202, 22.413], [0.742, 3.951, 22.841], [3.183, 3.952, 22.781], [9.522, 7.393, 19.109], [4.307, 7.431, 19.084], [8.384, 2.204, 20.828], [8.327, 9.273, 18.668], [6.938, 7.619, 18.849], [3.184, 7.453, 22.784], [9.8, 7.45, 21.313], [4.551, 3.954, 21.308], [6.913, 0.446, 19.078], [3.86, 1.679, 17.111], [4.221, 1.065, 14.033], [0.271, 7.304, 17.359], [0.412, 5.7, 21.026], [0.376, 7.598, 15.37], [10.105, 5.25, 17.293], [9.009, 1.734, 16.977], [0.412, 2.201, 21.028], [3.014, 1.78, 15.332], [6.494, 1.862, 17.026], [1.034, 2.574, 17.584], [0.744, 7.45, 22.837], [1.889, 9.199, 22.412], [9.8, 3.95, 21.314], [7.848, 4.054, 15.953], [8.433, 7.453, 22.787], [8.433, 0.451, 22.785], [1.778, 0.35, 18.619], [7.985, 2.233, 18.714], [4.552, 0.454, 21.31], [7.771, 2.102, 15.347], [5.662, 9.203, 21.022], [9.492, 0.493, 19.184], [8.384, 5.704, 20.828], [8.042, 6.462, 16.846], [3.578, 6.849, 14.629], [2.567, 5.441, 15.177], [4.648, 8.403, 12.841], [2.315, 4.696, 11.467], [0.4, 3.952, 18.21], [8.883, 5.851, 14.607], [1.089, 5.335, 14.167], [10.354, 6.646, 13.971], [4.458, 9.337, 17.353], [4.297, 0.546, 19.254], [5.56, 0.485, 17.784], [7.098, 3.022, 13.58], [4.205, 3.908, 19.094], [9.071, 5.189, 16.081], [5.61, 0.866, 13.588], [5.656, 7.779, 17.603], [7.093, 4.029, 18.757], [6.592, 9.532, 15.459], [0.379, 3.094, 12.375], [6.895, 9.516, 17.028]]}, "structure_after_r2SCAN": {"cell_angstrom": [10.5, 10.5, 28.0], "elements": "Si Si O O Si O Si O O O O O Si O O O Si O O O O Si O O Si O O O O O Si O O O O O O Si O O Si O O O Si O O O O O O Si O Si O O O Si O Si Si O Si Si Si Si Si O Si O Si O O O O Hf O Hf O O Hf O O Hf Hf Hf O Hf Hf O Hf O O O O O O O O Hf Hf O O O Hf Hf O Hf O O O O O Hf O O Hf Hf O O O Hf O O O O O Hf O O O Hf Hf O O O O Hf Hf Hf O O O O O Ti O O Be O O Ti O O Ti O O Be Be Ti O Be O O", "tags": "11101100101010010100111100111001100011101110011100100000011110100000011022212222111112112111122221212221221222112112221111211121112221221121212111111111111111111111", "positions_angstrom": [[9.291, 6.782, 11.34], [0.812, 4.383, 11.403], [9.72, 7.421, 9.903], [8.092, 8.083, 7.627], [0.21, 2.8, 8.912], [9.753, 7.924, 12.419], [3.524, 4.917, 7.652], [3.116, 3.634, 6.708], [2.071, 8.172, 12.016], [4.098, 6.416, 5.161], [4.387, 3.458, 11.325], [0.769, 2.7, 5.731], [10.166, 1.81, 12.894], [2.774, 8.664, 6.13], [2.64, 6.227, 7.293], [7.687, 1.356, 9.5], [5.498, 5.743, 5.793], [0.312, 4.071, 9.881], [1.29, 6.825, 5.205], [4.812, 10.078, 5.725], [3.968, 8.725, 10.283], [3.928, 4.943, 10.689], [10.264, 5.58, 11.856], [3.685, 0.813, 10.67], [6.309, 0.128, 5.919], [5.06, 5.32, 7.299], [5.72, 6.357, 14.241], [4.057, 6.378, 11.497], [3.29, 4.658, 9.201], [6.863, 2.955, 7.362], [2.055, 2.389, 6.688], [5.285, 2.138, 9.218], [6.752, 0.737, 14.585], [10.346, 6.828, 7.546], [1.585, 2.335, 8.246], [8.13, 5.674, 8.64], [9.565, 1.91, 14.357], [7.324, 2.745, 11.934], [6.048, 1.64, 11.786], [6.619, 6.899, 5.737], [8.93, 0.87, 10.342], [9.198, 9.865, 10.648], [5.593, 5.264, 9.984], [3.594, 10.123, 8.16], [2.75, 7.057, 5.9], [7.762, 6.326, 11.191], [7.562, 3.799, 10.756], [5.727, 8.732, 15.308], [6.418, 1.572, 5.16], [9.166, 7.465, 5.305], [8.706, 1.726, 11.847], [3.431, 10.082, 6.553], [10.021, 4.987, 5.794], [7.791, 7.989, 6.019], [2.642, 0.963, 6.189], [6.151, 4.342, 5.185], [6.517, 0.387, 7.504], [3.65, 7.917, 11.655], [1.61, 9.91, 9.885], [3.206, 10.034, 9.723], [4.737, 2.024, 10.733], [9.66, 3.036, 7.715], [7.163, 5.283, 10.048], [9.029, 7.041, 8.466], [10.364, 6.546, 5.935], [6.956, 3.012, 5.729], [6.589, 1.735, 8.389], [8.534, 3.008, 5.332], [9.867, 3.431, 6.14], [10.257, 1.554, 9.806], [4.935, 7.818, 14.218], [7.341, 9.453, 5.466], [6.067, 8.097, 22.799], [8.459, 9.846, 20.792], [3.259, 1.096, 22.747], [3.316, 6.268, 18.634], [5.738, 2.847, 20.988], [9.876, 1.093, 21.277], [6.066, 1.097, 22.8], [3.21, 9.848, 20.79], [0.557, 9.367, 11.438], [3.651, 4.574, 15.407], [9.634, 4.474, 19.148], [2.825, 3.018, 18.709], [6.171, 5.578, 15.981], [7.21, 9.846, 22.377], [9.993, 9.851, 17.199], [0.387, 1.305, 17.138], [4.625, 8.097, 21.273], [4.824, 6.52, 17.185], [3.137, 9.939, 18.761], [0.461, 0.472, 12.56], [2.033, 6.463, 17.0], [5.738, 6.346, 20.987], [3.209, 2.848, 20.79], [0.817, 1.093, 22.803], [3.209, 6.35, 20.79], [1.59, 1.387, 15.568], [8.507, 4.597, 22.751], [8.314, 6.227, 18.68], [1.962, 6.344, 22.378], [6.066, 4.598, 22.801], [0.487, 9.845, 20.99], [1.806, 4.892, 18.991], [7.212, 6.346, 22.378], [1.962, 2.844, 22.377], [1.848, 8.516, 18.427], [7.211, 2.845, 22.378], [0.817, 4.594, 22.805], [3.258, 4.596, 22.746], [9.566, 8.031, 19.0], [4.383, 8.086, 19.116], [8.459, 2.848, 20.793], [8.461, 9.916, 18.607], [6.997, 8.25, 18.897], [3.259, 8.097, 22.749], [9.874, 8.094, 21.278], [4.626, 4.597, 21.273], [7.026, 1.072, 19.02], [3.94, 2.301, 17.085], [4.397, 1.834, 14.086], [0.387, 7.914, 17.26], [0.487, 6.344, 20.991], [0.53, 8.014, 15.274], [9.845, 5.962, 17.212], [9.097, 2.293, 16.943], [0.486, 2.845, 20.992], [3.155, 2.558, 15.305], [6.557, 2.412, 16.928], [1.082, 3.236, 17.513], [0.818, 8.094, 22.802], [1.963, 9.843, 22.376], [9.875, 4.594, 21.278], [7.851, 4.406, 15.798], [8.508, 8.097, 22.752], [8.508, 1.095, 22.75], [1.884, 0.994, 18.52], [8.096, 2.847, 18.647], [4.626, 1.098, 21.274], [7.866, 2.41, 15.266], [5.737, 9.847, 20.987], [9.602, 1.117, 19.137], [8.459, 6.348, 20.792], [7.377, 6.873, 16.819], [3.419, 7.524, 14.762], [2.548, 6.04, 15.286], [4.705, 8.524, 12.774], [2.332, 4.734, 11.479], [0.466, 4.543, 18.221], [8.972, 6.341, 14.615], [1.164, 5.562, 14.254], [10.448, 6.937, 13.972], [4.62, 9.917, 17.394], [4.396, 1.19, 19.221], [5.634, 1.07, 17.769], [7.185, 3.166, 13.451], [4.262, 4.536, 19.1], [8.891, 5.631, 15.942], [5.694, 1.284, 13.543], [5.789, 8.319, 17.582], [7.153, 4.638, 18.556], [6.584, 9.987, 15.475], [0.432, 3.124, 12.39], [7.03, 10.012, 17.009]]}, "run_times": ["melt and quench of 2 cells with the learned potential PET-MAD, 64 runs (164 atoms): 2,217 to 6,527 s each on 4 vCPUs (AMD EPYC, Intel Xeon).", "r²SCAN relaxation, 128 runs (164 atoms): 104 to 839 s each on 16 vCPUs (AMD EPYC, Intel Xeon).", "HSE06 single point, 4 runs (164 atoms): 380 to 562 s each on 16 vCPUs (AMD EPYC)."]}